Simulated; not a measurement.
{"material": "amorphous Mg₀.₉Ta₀.₁O₀.₈₄N₀.₂₁ on GaN", "family": "amorphous insulators on GaN and silicon carbide", "design": {"channel": "GaN", "host": "Mg", "guest": "Ta", "share": 0.1, "nitrogen": 0.2}, "what": "one cell of amorphous Mg₀.₉Ta₀.₁O₀.₈₄N₀.₂₁", "formula": "Mg54Ta6N12O51", "method": "Quenched from the melt with the learned potential PET-MAD, which also gave the vibrations, and relaxed with its cell in r²SCAN (our DFT code). The gap with vibrations is from one snapshot, so its difference from the gap at rest is noisy. A gap is at Γ. It passes over one filled level for every 20 anions, and up to as many empty ones that are spread over fewer than ten atoms. The optical permittivity is from r²SCAN in VASP.", "check_against_measurements": {"summary": "Barriers for holes were compared with 18 photoemission values from three groups, mostly of simple oxides on GaN. A change of insulator within one group's values was 0.63 eV off, against 1.03 eV for predicting no change, but among the metal oxides alone it was hardly better than predicting no change. Barriers for electrons failed the same check (1.6 eV off, no better than no change), and oxynitrides, the interface's own dipole and the other properties are unchecked.", "properties": {"barrier for holes": {"bar": "missed, with an error in a change of 0.63 eV, where 0.5 was allowed and predicting no change gives 1.03", "least_change_taken_as_resolved": "0.65 eV"}}, "failed": {"barrier for electrons": "an error in a change of 1.63 eV, against a bar of 0.50 and 1.60 for predicting no change"}}, "known_limit": "Against 12 measured cases on GaN and SiC, ten of this method's conduction edges were within about 0.8 eV, as often high as low. MgO's was about 3 eV too low, and that of an oxide of Al and Ti 1.5 eV too high. So a change in the barrier for electrons between insulators was no better than predicting none.", "caveats": ["By our own rule, a cell is partly crystallised if its cations' strongest Bragg peak is over half a perfect crystal's. Glassy ones have 0.15 to 0.4 of it, and some lie between.", "The hybrid's gaps of these glasses can miss those of real films by about 2 eV either way. Silica's is 9.9 eV against a measured 8.9 (Afanas'ev and Stesmans, 2000), and MgO's barriers on GaN are 2.3 eV for holes and 0.1 for electrons, against a measured 1.2 and 2.8 (Supardan and colleagues, 2019)."], "quench_ps": 13.8, "partly_crystallised": false, "density_g_cm3": 3.779, "optical_permittivity_zz": 3.366, "gap_ev": {"r2scan": 3.101, "hse06": 3.868, "dielectric_dependent_pbe0": 4.975, "dielectric_dependent_pbe0_with_vibrations": 4.816}, "cations": {"Mg": {"anions_around": 4.407, "median_bond_angstrom": 2.037}, "Ta": {"anions_around": 5.167, "median_bond_angstrom": 1.958}}, "largest_force_left_ev_angstrom": 0.03, "structure_from_learned_potential": {"lattice_angstrom": [[11.411, 0.0, 0.0], [0.0, 11.411, 0.0], [0.0, 0.0, 11.411]], "sites_fractional": [["Mg", 0.7137, 0.0646, 0.9486], ["O", 0.3771, 0.3879, 0.6226], ["N", 0.5259, 0.1002, 0.2284], ["O", 0.2453, 0.052, 0.6233], ["O", 0.8456, 0.6349, 0.7236], ["O", 0.9721, 0.9833, 0.5552], ["O", 0.0688, 0.779, 0.6527], ["Mg", 0.122, 0.0479, 0.511], ["N", 0.0173, 0.0765, 0.7594], ["Mg", 0.5469, 0.1658, 0.5679], ["O", 0.6605, 0.3262, 0.3855], ["N", 0.4063, 0.6846, 0.2702], ["N", 0.6621, 0.6005, 0.2222], ["O", 0.3691, 0.8141, 0.6852], ["Mg", 0.0303, 0.6067, 0.6986], ["O", 0.1583, 0.3234, 0.7053], ["Mg", 0.6556, 0.4676, 0.4862], ["Mg", 0.3576, 0.7233, 0.0967], ["Mg", 0.0508, 0.8009, 0.4741], ["Mg", 0.7591, 0.4207, 0.2637], ["O", 0.1563, 0.917, 0.3965], ["Mg", 0.8512, 0.9608, 0.4286], ["Mg", 0.9592, 0.1845, 0.8788], ["Mg", 0.9071, 0.6894, 0.8916], ["Mg", 0.4863, 0.1534, 0.8068], ["Mg", 0.1782, 0.542, 0.5154], ["Mg", 0.8708, 0.1083, 0.64], ["Mg", 0.1619, 0.1748, 0.0912], ["O", 0.033, 0.5705, 0.865], ["Mg", 0.2399, 0.2915, 0.9004], ["Mg", 0.1886, 0.8791, 0.9981], ["Mg", 0.4111, 0.5816, 0.9064], ["Mg", 0.2898, 0.2258, 0.6304], ["O", 0.5702, 0.2595, 0.7072], ["Mg", 0.7243, 0.3106, 0.7593], ["Mg", 0.6298, 0.5086, 0.0412], ["Mg", 0.5565, 0.2789, 0.2498], ["O", 0.5037, 0.0304, 0.6769], ["O", 0.893, 0.4432, 0.0583], ["O", 0.145, 0.8905, 0.8242], ["Mg", 0.669, 0.8036, 0.971], ["O", 0.9235, 0.6323, 0.2596], ["Mg", 0.9795, 0.4152, 0.9065], ["N", 0.6891, 0.0447, 0.5278], ["Mg", 0.7837, 0.7037, 0.3354], ["O", 0.1024, 0.2185, 0.4813], ["Mg", 0.9628, 0.2341, 0.3671], ["N", 0.0089, 0.4799, 0.564], ["O", 0.8788, 0.2401, 0.5297], ["N", 0.2833, 0.7153, 0.9182], ["Mg", 0.8532, 0.6109, 0.1053], ["Mg", 0.5949, 0.8982, 0.4466], ["O", 0.4222, 0.9288, 0.4227], ["Mg", 0.1436, 0.9655, 0.2332], ["Mg", 0.7015, 0.5591, 0.8102], ["O", 0.6567, 0.3621, 0.1405], ["O", 0.26, 0.1004, 0.2521], ["O", 0.8383, 0.1723, 0.0043], ["Ta", 0.0146, 0.3207, 0.6207], ["Mg", 0.17, 0.5743, 0.9653], ["O", 0.6839, 0.4099, 0.8986], ["Ta", 0.4029, 0.077, 0.3374], ["Mg", 0.5213, 0.4243, 0.7042], ["Mg", 0.2132, 0.0529, 0.7968], ["O", 0.9128, 0.8627, 0.8727], ["O", 0.6835, 0.453, 0.6547], ["O", 0.5268, 0.5872, 0.7834], ["Ta", 0.6681, 0.9626, 0.6832], ["Mg", 0.7029, 0.0068, 0.2149], ["Mg", 0.523, 0.7417, 0.7118], ["Mg", 0.0743, 0.6823, 0.1852], ["O", 0.421, 0.3972, 0.2499], ["O", 0.881, 0.7934, 0.4467], ["O", 0.9734, 0.7327, 0.0532], ["Ta", 0.5038, 0.5496, 0.2653], ["Mg", 0.4631, 0.9224, 0.9305], ["O", 0.2361, 0.4244, 0.4048], ["O", 0.0681, 0.2389, 0.2213], ["Mg", 0.9309, 0.1323, 0.1502], ["O", 0.2924, 0.4556, 0.9004], ["Mg", 0.4149, 0.1165, 0.0612], ["N", 0.9084, 0.3265, 0.7552], ["O", 0.7409, 0.0872, 0.7733], ["Mg", 0.3754, 0.9562, 0.5927], ["Ta", 0.2349, 0.7505, 0.7573], ["O", 0.2093, 0.8153, 0.1678], ["O", 0.5422, 0.0814, 0.9497], ["Mg", 0.7692, 0.3262, 0.0219], ["O", 0.918, 0.3916, 0.3125], ["Mg", 0.0247, 0.4067, 0.1693], ["O", 0.3099, 0.9982, 0.974], ["N", 0.1696, 0.5237, 0.1371], ["Mg", 0.944, 0.5352, 0.3985], ["N", 0.8446, 0.0941, 0.3012], ["O", 0.6235, 0.8064, 0.5887], ["Mg", 0.1993, 0.2656, 0.3434], ["Ta", 0.9877, 0.9168, 0.7345], ["O", 0.751, 0.9339, 0.0592], ["N", 0.4073, 0.1988, 0.4501], ["O", 0.3115, 0.2525, 0.0562], ["O", 0.5979, 0.8624, 0.821], ["O", 0.3227, 0.1868, 0.7995], ["O", 0.0515, 0.0117, 0.0927], ["O", 0.7432, 0.6466, 0.9648], ["Mg", 0.9218, 0.8959, 0.0401], ["Mg", 0.7482, 0.1846, 0.4225], ["Mg", 0.5722, 0.7729, 0.2053], ["Mg", 0.3969, 0.3858, 0.4515], ["O", 0.5071, 0.5196, 0.4309], ["Mg", 0.2669, 0.4539, 0.7307], ["O", 0.8194, 0.8874, 0.6777], ["N", 0.2151, 0.6069, 0.6778], ["Mg", 0.2743, 0.7936, 0.3422], ["O", 0.1551, 0.6667, 0.392], ["O", 0.4604, 0.5461, 0.0684], ["Mg", 0.7927, 0.7361, 0.5853], ["Mg", 0.8394, 0.4971, 0.6209], ["Mg", 0.2447, 0.5491, 0.2911], ["O", 0.786, 0.5781, 0.4717], ["O", 0.6776, 0.8568, 0.3069], ["Mg", 0.3303, 0.42, 0.0908], ["O", 0.5113, 0.8073, 0.0517], ["O", 0.0793, 0.2739, 0.963]]}, "structure_after_r2scan": {"lattice_angstrom": [[11.433, 0.019, -0.047], [0.019, 11.406, -0.08], [-0.047, -0.08, 11.399]], "sites_fractional": [["Mg", 0.7139, 0.0654, 0.9502], ["O", 0.3793, 0.3904, 0.6246], ["N", 0.5256, 0.1029, 0.2328], ["O", 0.2451, 0.0556, 0.6101], ["O", 0.8463, 0.6338, 0.7241], ["O", 0.9727, 0.9772, 0.547], ["O", 0.0697, 0.7796, 0.6528], ["Mg", 0.1188, 0.0485, 0.5012], ["N", 0.012, 0.0785, 0.7489], ["Mg", 0.5515, 0.1648, 0.5732], ["O", 0.66, 0.3282, 0.3866], ["N", 0.4045, 0.6865, 0.2706], ["N", 0.6594, 0.6023, 0.2248], ["O", 0.3699, 0.8134, 0.6853], ["Mg", 0.0312, 0.6066, 0.6984], ["O", 0.1605, 0.3193, 0.6999], ["Mg", 0.6513, 0.4689, 0.4896], ["Mg", 0.3556, 0.7311, 0.098], ["Mg", 0.0476, 0.8049, 0.4736], ["Mg", 0.756, 0.4261, 0.2701], ["O", 0.1547, 0.9147, 0.3918], ["Mg", 0.8475, 0.9565, 0.4211], ["Mg", 0.9547, 0.1851, 0.8729], ["Mg", 0.9083, 0.689, 0.8916], ["Mg", 0.4853, 0.1504, 0.8103], ["Mg", 0.1771, 0.541, 0.515], ["Mg", 0.8661, 0.1011, 0.6287], ["Mg", 0.1625, 0.1732, 0.0869], ["O", 0.0353, 0.5706, 0.8643], ["Mg", 0.2441, 0.2891, 0.8999], ["Mg", 0.1886, 0.8849, 0.9969], ["Mg", 0.4102, 0.5833, 0.9089], ["Mg", 0.2978, 0.2272, 0.6252], ["O", 0.5691, 0.2583, 0.7144], ["Mg", 0.7248, 0.3108, 0.7609], ["Mg", 0.6279, 0.5087, 0.0419], ["Mg", 0.5579, 0.282, 0.2485], ["O", 0.5056, 0.0287, 0.677], ["O", 0.8973, 0.4435, 0.0528], ["O", 0.1529, 0.9011, 0.8193], ["Mg", 0.6688, 0.8022, 0.9737], ["O", 0.9223, 0.6284, 0.2597], ["Mg", 0.9849, 0.4142, 0.904], ["N", 0.6932, 0.0439, 0.531], ["Mg", 0.7827, 0.6998, 0.3354], ["O", 0.0969, 0.2191, 0.4758], ["Mg", 0.9583, 0.2339, 0.363], ["N", 0.0093, 0.4778, 0.5638], ["O", 0.8769, 0.2391, 0.528], ["N", 0.283, 0.7178, 0.9194], ["Mg", 0.8549, 0.6088, 0.1034], ["Mg", 0.5967, 0.8994, 0.4494], ["O", 0.4266, 0.933, 0.4252], ["Mg", 0.1496, 0.9662, 0.23], ["Mg", 0.7024, 0.5589, 0.8119], ["O", 0.6596, 0.3645, 0.1418], ["O", 0.2585, 0.1056, 0.2623], ["O", 0.8392, 0.1738, 0.0024], ["Ta", 0.0139, 0.3187, 0.6184], ["Mg", 0.1711, 0.5761, 0.9663], ["O", 0.6823, 0.4103, 0.8998], ["Ta", 0.4042, 0.0806, 0.3429], ["Mg", 0.5214, 0.4239, 0.7117], ["Mg", 0.1957, 0.0655, 0.7737], ["O", 0.9231, 0.8616, 0.8725], ["O", 0.6818, 0.4525, 0.657], ["O", 0.5274, 0.5896, 0.7882], ["Ta", 0.6679, 0.9609, 0.6874], ["Mg", 0.7008, 0.0076, 0.2131], ["Mg", 0.5235, 0.7417, 0.7133], ["Mg", 0.0727, 0.6812, 0.1864], ["O", 0.4212, 0.3981, 0.2497], ["O", 0.8784, 0.7894, 0.447], ["O", 0.9706, 0.7313, 0.0552], ["Ta", 0.5019, 0.5517, 0.265], ["Mg", 0.4638, 0.9243, 0.9416], ["O", 0.2365, 0.4225, 0.4045], ["O", 0.0654, 0.2384, 0.2157], ["Mg", 0.9309, 0.1311, 0.1473], ["O", 0.2936, 0.4547, 0.8995], ["Mg", 0.4183, 0.1188, 0.0699], ["N", 0.9086, 0.3297, 0.7534], ["O", 0.7417, 0.0855, 0.7762], ["Mg", 0.3749, 0.9555, 0.5936], ["Ta", 0.2364, 0.7527, 0.7579], ["O", 0.2062, 0.8119, 0.1673], ["O", 0.5431, 0.0828, 0.9541], ["Mg", 0.7718, 0.3289, 0.0228], ["O", 0.916, 0.3911, 0.3102], ["Mg", 0.0235, 0.4073, 0.1687], ["O", 0.3184, 0.9913, 0.0069], ["N", 0.1687, 0.522, 0.1359], ["Mg", 0.9432, 0.5336, 0.3997], ["N", 0.8426, 0.0937, 0.2975], ["O", 0.6248, 0.8053, 0.5905], ["Mg", 0.1944, 0.2654, 0.3402], ["Ta", 0.9872, 0.916, 0.7312], ["O", 0.7533, 0.9345, 0.0578], ["N", 0.4128, 0.2009, 0.4576], ["O", 0.3121, 0.2527, 0.0568], ["O", 0.5984, 0.8637, 0.824], ["O", 0.3213, 0.1794, 0.7979], ["O", 0.0538, 0.0099, 0.0902], ["O", 0.7442, 0.6469, 0.965], ["Mg", 0.9233, 0.8945, 0.0406], ["Mg", 0.7455, 0.1839, 0.4202], ["Mg", 0.571, 0.7734, 0.2101], ["Mg", 0.3983, 0.3869, 0.452], ["O", 0.505, 0.5227, 0.431], ["Mg", 0.265, 0.4539, 0.7297], ["O", 0.8209, 0.8859, 0.6794], ["N", 0.2156, 0.6086, 0.678], ["Mg", 0.2694, 0.7899, 0.3409], ["O", 0.1532, 0.6646, 0.3923], ["O", 0.4593, 0.5448, 0.0698], ["Mg", 0.7928, 0.7334, 0.5857], ["Mg", 0.839, 0.4929, 0.6224], ["Mg", 0.2437, 0.5464, 0.2909], ["O", 0.7847, 0.5737, 0.4718], ["O", 0.6796, 0.8598, 0.3086], ["Mg", 0.3292, 0.4202, 0.0908], ["O", 0.5144, 0.8056, 0.0551], ["O", 0.0825, 0.2677, 0.9548]]}, "run_times": ["r²SCAN and HSE06 on the channel's crystal in our DFT code (4 atoms): 11 s on 16 vCPUs (Intel Xeon).", "melt, quench and vibrations of the glass with PET-MAD, 6 runs (123 atoms): 1,628 to 2,314 s each on 4 vCPUs (AMD EPYC, Intel Xeon).", "r²SCAN relaxation of the glass in our DFT code, 6 runs (123 atoms): 227 to 391 s each on 16 vCPUs (Intel Xeon).", "levels of the glass in our DFT code, once with HSE06 and twice with dielectric-dependent PBE0, 6 runs (123 atoms): 436 to 1,116 s each on 16 vCPUs (Intel Xeon).", "melt and quench of the insulator on the channel with PET-MAD, 10 runs (312 atoms): 1,355 to 4,244 s each on 16 vCPUs (AMD EPYC).", "r²SCAN relaxation of the stack in our DFT code, 10 runs (402 atoms): 298 to 952 s each on 16 vCPUs (Intel Xeon)."]}